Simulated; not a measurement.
{"formula": "Ti2ZnAl", "space_group": "P4/mmm", "property": "magnetic moments under pressure", "method": {"name": "r²SCAN, from cells of slightly less and more volume with the shape and atoms relaxed, at 0 K", "program": "dft", "known_error": "In our tests of r²SCAN on three strongly magnetic metals, the net moment's fall with pressure was within 12% of the measured one in two of them, but three times too small in YFe₂, and in 29 crystals whose d ln m/d ln V was 1 or more, another meta-GGA found no magnetic order in half, and typically differed by a factor of two in the rest."}, "notes": ["The remaining notes are on the crystal's structure and ground state.", "r²SCAN can give a metal moments that are too large, or that the real one lacks, and can choose the wrong order."], "values": {"log_moment_slope_with_log_volume": 0.73, "hydrostatic_bulk_modulus_GPa": 114}, "structure": {"cell": {"a": 3.904, "c": 4.15}, "sites": [["Ti", "2e", 0, 0.5, 0.5], ["Zn", "1a", 0, 0, 0], ["Al", "1c", 0.5, 0.5, 0]], "relaxed_in": "r²SCAN", "starting_structure": "a calculated one from the Alexandria database"}, "ground_state": {"method": "r²SCAN", "program": "dft", "energy_above_hull_meV_per_atom": 0, "magnetic_order": "antiferromagnetic"}, "notes_on_the_results": {"notes": ["With 2% less and more volume (steps of 0.02 in ln V), and the shape and atoms relaxed, in the same magnetic order, the pressure changes by +2.37 and −2.18 GPa, which is a bulk modulus of 114 GPa. Each 1% of volume changes a by 0.34% and c by 0.32%.", "The integral of the spin density's size, which is 0.57 μB per atom, changes by −1.45% when squeezed and by +1.47% when stretched, so d ln m/d ln V is 0.73."]}, "run_times": {"this_property": ["r²SCAN relaxation in a fixed cell, 7 runs (8 atoms, 648 k-points, spin-polarised, 1 step): 7 to 15 s each on 16 vCPUs, summing to 70 s."]}}